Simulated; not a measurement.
{"formula": "NbFeRuSn", "space_group": "F-43m", "property": "relaxed structure and formation energy", "method": {"name": "r²SCAN", "program": "dft", "known_error": "On magnetic metals in our tests, it missed measured formation enthalpies by 0.08 eV per atom and volumes by 2% on average. Its competing phases and elements may have used any of our builds. Put on one zero, their energies agreed within 0.13 meV per atom in nine of ten, but about one magnetic run in fifty ended in another state."}, "notes": ["A learned potential took the relaxation's first steps, and DFT finished it. No distortion of lower symmetry was looked for, except any that an order of spins or orbitals brings, so the crystal may be unstable against one.", "The values with spin–orbit coupling rest on a further run, with no atom moved and the spins started along c. All the others leave it out.", "The hull is built from a list of measured and predicted phases of these elements, in the same method. Most of those were relaxed by a learned potential and then loosely by DFT, which in a few left the potential's cell as it was.", "In our tests the cohesive energies of 22 transition metals missed by 0.4 eV per atom on average, and a compound carries its elements' errors in proportion.", "The states at the Fermi level are averaged over about 0.1 eV.", "Our list of phases has no other structure of this formula, so none was compared.", "r²SCAN puts the magnetic metals Cr, Fe and Co too low in energy beside many of their compounds, so one that has been made can seem unstable, most of all where that element is among its competing phases. In our tests, the formation energies of CoSb, Co₂P, Zr₂Co, HfCo₂, FeGe, FeSi and Cr₃Si lay about 0.1 to 0.2 eV per atom above measured ones, but those of Pt's alloys with Cr or Fe (CrPt₃, FePt, FePt₃ and Fe₃Pt) lay about as far below. r²SCAN puts grey tin, the reference for Sn, about 0.1 eV per atom too far below white tin, the metal (against the real difference in Mehl et al., arXiv:2010.07168). So a metal's formation energy can be about 0.1 eV too high for each Sn atom, as our fit to measured intermetallics also finds, with a wide scatter. That changes its energy above the hull only where elemental Sn is a competing phase.", "r²SCAN can give a metal moments that are too large, or that the real one lacks, and can choose the wrong order."], "caution": "Some of these results are doubtful; see the notes after them.", "values": {"formation_energy_eV_per_atom": -0.178, "energy_above_hull_meV_per_atom": 74, "cohesive_energy_eV_per_atom": 5.34, "band_gap_eV": 0.0, "states_at_fermi_level_per_eV_per_atom": 0.32, "unenhanced_sommerfeld_coefficient_mJ_per_K2_per_mol_of_atoms": 0.77, "density_g_per_cm3": 9.79, "volume_Å3_per_atom": 15.63, "magnetic_order": "antiferromagnetic", "kind_of_order_is_decided_in_this_method": true, "net_moment_μB_per_formula_unit": 0.0, "formation_energy_with_spin_orbit_eV_per_atom": -0.177, "band_gap_with_spin_orbit_eV": 0.0, "states_at_fermi_level_with_spin_orbit_per_eV_per_atom": 0.33, "dimensions_of_bonding": 3, "is_polar": false, "nearest_neighbours_Å": {"Fe–Sn": 2.73, "Nb–Fe": 2.73, "Nb–Ru": 2.73}, "neighbours": {"Nb": "4 Fe at 2.73 Å, 4 Ru at 2.73 Å and 6 Sn at 3.15 Å", "Fe": "4 Sn at 2.73 Å, 4 Nb at 2.73 Å and 6 Ru at 3.15 Å", "Ru": "4 Nb at 2.73 Å, 4 Sn at 2.73 Å and 6 Fe at 3.15 Å", "Sn": "4 Fe at 2.73 Å, 4 Ru at 2.73 Å and 6 Nb at 3.15 Å"}, "lowest_mixture_of_other_formulas": [{"formula": "Nb2Ru3Sn2", "space_group": "R3m", "share_of_atoms": 0.583, "formation_energy_eV_per_atom": -0.383, "structure_is_from": "OQMD"}, {"formula": "Fe", "share_of_atoms": 0.25}, {"formula": "Nb6Sn5", "space_group": "Immm", "share_of_atoms": 0.131, "formation_energy_eV_per_atom": -0.183, "structure_is_from": "the Materials Project"}, {"formula": "NbSn2", "space_group": "Fddd", "share_of_atoms": 0.036, "formation_energy_eV_per_atom": -0.114, "structure_is_from": "the Materials Project"}], "energy_above_that_mixture_meV_per_atom": 74}, "structure": {"cell": {"a": 6.3}, "sites": [["Nb", "4a", 0, 0, 0], ["Fe", "4c", 0.25, 0.25, 0.25], ["Ru", "4d", 0.75, 0.75, 0.75], ["Sn", "4b", 0.5, 0.5, 0.5]], "relaxed_in": "r²SCAN", "before_relaxation": {"source": "a calculated one from the Open Quantum Materials Database", "space_group": "F-43m", "cell": {"a": 6.297}, "sites": [["Nb", "4a", 0, 0, 0], ["Fe", "4c", 0.25, 0.25, 0.25], ["Ru", "4d", 0.75, 0.75, 0.75], ["Sn", "4b", 0.5, 0.5, 0.5]]}}, "notes_on_the_results": {"notes": ["The formation energy is relative to bcc Nb, ferromagnetic bcc Fe, hcp Ru and grey Sn.", "In its magnetic order, a distortion strains the crystal by up to 1.3%, which is averaged out in the structure that is given."]}, "run_times": {"relaxation_and_ground_state": ["The learned potential PET-OMat, first guess at the structure, which DFT may not use (4 atoms): 8 s on 4 vCPUs (Intel Xeon).", "r²SCAN single point, 13 runs: from 5 s (4 atoms, 5×5×5 k-mesh, spin-polarised) to 54 s (8 atoms, 720 k-points, spin-polarised) on 4 vCPUs (Intel Xeon), summing to 4.2 min.", "r²SCAN relaxation, 3 runs (4 atoms, spin-polarised): from 18 s (9×9×9 k-mesh, 4 steps) to 29 s (8×8×8 k-mesh, 10 steps) on 4 vCPUs (Intel Xeon), summing to 67 s.", "r²SCAN relaxation, 4 runs (spin-polarised): from 16 s (4 atoms, 15×15×15 k-mesh, 4 steps) to 22 s (8 atoms, 294 k-points, 5 steps) on 16 vCPUs (Intel Xeon), summing to 78 s.", "r²SCAN single point with band energies (8 atoms, 720 k-points, bands at 186 k-points, spin-polarised): 26 s on 16 vCPUs (Intel Xeon).", "r²SCAN single point with density of states (8 atoms, 245 k-points, 1,960-point k-mesh for the density of states, spin-polarised): 11 s on 16 vCPUs (AMD EPYC).", "r²SCAN+SOC single point with density of states (8 atoms, 245 k-points, 1,960-point k-mesh for the density of states): 55 s on 16 vCPUs (Intel Xeon).", "Together these used 67 vCPU-minutes."]}}